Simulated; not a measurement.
{"formula": "Na2Cu3(SeO3)4·4H2O", "space_group": "P2_1/c", "property": "orbital make-up of the electronic states", "method": {"name": "r²SCAN+U (U = 3 eV on Cu), with Löwdin's projections of the states", "program": "our DFT code", "known_error": "In our tests on eleven compounds of Cr to Ni, VASP's U, which acts on other orbitals than our DFT code's, gave the d states 1 to 9 points more of the valence edge, in one made the lowest empty state another band's, and moved the d states' centre up by up to 0.4 eV and the anion's p down by up to 0.6 in the five where those were compared, while another choice of orbitals often changes a share by 10 to 60% of itself."}, "notes": ["Our DFT code projects the states on free atoms' orbitals, made orthogonal by Löwdin's method, and our own script averages over energy, so counts and shares are approximate.", "A shell's centre is the mean energy of the middle 80% of its filled states, over all its element's atoms, and its marks are the means around their 10% and 90% points. Its count includes its share of the bonds, so a formally empty shell has one too.", "What a shell has below the lowest energy that is counted, as in the 2s bands of N, O and F, is left out, so its count can be short.", "Energies are from the valence-band top, and states are counted down to −12 eV. A shell may have gaps between its marks, so its centre is a mean and needn't be a level. Weight in a distant band can pull a mark far out, and the centre too.", "The U lowers the filled states of the shell that it acts on and raises the empty ones, so these figures depend on its size.", "The shares of the highest filled and the lowest empty state are means over any states that are degenerate with them. Those within 0.3 eV can differ, since a flatter band nearby can outweigh that state.", "The rest of the states lies in shells that aren't named, such as most elements' outer s, or in no orbital, as between the atoms. Most metals' empty p shells aren't projected on, so their neighbours' counts and shares take in part of that weight.", "These states are calculated without spin–orbit coupling, which would split Se 4p.", "The remaining notes are on the crystal's structure and ground state.", "In our tests on ten oxides and oxychlorides of divalent Cu, the gap in r²SCAN with a U missed measured ones by 0.4 eV on average, and was from 1.0 too narrow to 0.4 too wide.", "r²SCAN+U can choose the wrong magnetic order, or give one to a crystal that really has none."], "caution": "The crystal's structure or ground state is in some doubt; see the notes after the results.", "values": {"filled_shells": {"Cu 3d": {"electrons_per_atom": 9.2, "centre_eV": -3.09, "lower_mark_eV": -5.3, "upper_mark_eV": -1.2}, "H 1s": {"electrons_per_atom": 0.4, "centre_eV": -7.08, "lower_mark_eV": -8.0, "upper_mark_eV": -3.9}, "Se 4p": {"electrons_per_atom": 2.1, "centre_eV": -4.68, "lower_mark_eV": -6.5, "upper_mark_eV": -1.1}, "O 2p": {"electrons_per_atom": 5.0, "centre_eV": -3.01, "lower_mark_eV": -6.8, "upper_mark_eV": -0.6}}, "shares_within_0.3_eV_of_the_valence_band_top_percent": {"O 2p": 75, "Cu 3d": 13, "Se 4p": 5, "the rest": 7}, "shares_within_0.3_eV_of_the_conduction_band_bottom_percent": {"Cu 3d": 68, "O 2p": 26, "Se 4p": 1, "the rest": 5}, "shares_of_the_highest_filled_state_percent": {"O 2p": 76, "Cu 3d": 16, "Se 4p": 3, "the rest": 5}, "shares_of_the_lowest_empty_state_percent": {"Cu 3d": 70, "O 2p": 23, "Se 4p": 1, "the rest": 6}}, "structure": {"cell": {"a": 5.221, "b": 8.935, "c": 15.778, "beta": 92.32}, "sites": [["Na", "4e", 0.2587, 0.1409, 0.5405], ["Cu", "2a", 0, 0, 0], ["Cu", "4e", 0.2989, 0.0675, 0.3292], ["H", "4e", 0.2062, 0.073, 0.1374], ["H", "4e", 0.2747, 0.7186, 0.9078], ["H", "4e", 0.3838, 0.7549, 0.8192], ["H", "4e", 0.446, 0.0252, 0.0865], ["Se", "4e", 0.2021, 0.7154, 0.0969], ["Se", "4e", 0.2082, 0.0417, 0.7741], ["O", "4e", 0.0088, 0.0677, 0.4052], ["O", "4e", 0.0734, 0.0587, 0.2275], ["O", "4e", 0.1261, 0.7076, 0.4993], ["O", "4e", 0.2668, 0.0581, 0.8791], ["O", "4e", 0.2775, 0.0756, 0.0794], ["O", "4e", 0.3715, 0.6752, 0.8618], ["O", "4e", 0.4163, 0.599, 0.2472], ["O", "4e", 0.4704, 0.6192, 0.0725]], "relaxed_in": "r²SCAN+U (U = 3 eV on Cu)", "starting_structure": "a measured one from the Crystallography Open Database"}, "ground_state": {"method": "r²SCAN+U", "program": "our DFT code", "energy_above_hull_meV_per_atom": 0, "magnetic_order": "antiferromagnetic"}, "notes_on_the_results": {"notes": ["The remaining notes are on the crystal's structure and ground state.", "The electrons with a U may settle in several states, and this is the lowest that a search found in this cell."]}, "run_times": {"this_property": ["Our DFT code, r²SCAN+U single point with density of states (132 atoms, 3×3×3 k-mesh, 168-point k-mesh for the density of states, spin-polarised): 42 min on 16 vCPUs (AMD EPYC)."]}}